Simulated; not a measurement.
{"formula": "GaSb", "space_group": "F-43m", "property": "doping limits", "method": {"name": "r²SCAN+rVV10 supercells of the charged native defects, at one k-point, corrected for their size, and set against HSE06's band edges, with the energies of some that come near setting a limit from a larger supercell of 128 atoms", "program": "VASP 6.6.1, with our DFT code for the band edges and the permittivity, and pydefect 0.10.1 for the correction", "known_error": "Where two crystals' limits differed by 0.75 eV or more, the one with the lower value had reached the higher measured carrier density in 26 of 26 p-type pairs, mostly against three oxides, and 36 of 47 n-type ones, and in wide gaps the limits can be too hopeful by 0.7 eV or more."}, "notes": ["A limit is the Fermi level at which the first of these native defects costs nothing, and says nothing of whether a dopant dissolves or is shallow.", "The remaining notes are on the crystal's structure and ground state.", "Without spin–orbit coupling, a narrow gap in r²SCAN+rVV10 of a compound of Sb, Te, Hg or Tl can be too wide as well as too narrow.", "With spin–orbit coupling a gap in r²SCAN+rVV10 is usually too narrow, so it needn't be nearer the real one than the gap without."], "values": {"host_band_gap_eV": 0.87, "p_type_limit_above_valence_band_eV": -0.85, "n_type_limit_below_conduction_band_eV": -0.12, "growth_for_these_limits": "the best for each doping"}, "structure": {"cell": {"a": 6.104}, "sites": [["Ga", "4a", 0, 0, 0], ["Sb", "4c", 0.25, 0.25, 0.25]], "relaxed_in": "r²SCAN+rVV10", "starting_structure": "a calculated one from the Materials Project"}, "ground_state": {"method": "r²SCAN+rVV10", "program": "our DFT code", "energy_above_hull_meV_per_atom": 0, "magnetic_order": "none"}, "notes_on_the_results": {"notes": ["The limits are from vacancies of Ga and Sb; interstitial Ga and Sb; the antisites Sb on Ga and Ga on Sb. Net charges are in brackets, with any spin. With its electrons paired, each is taken at its usual charges, or, if it has none, at growing charges of both signs, up to one that is too great for it, and beyond 4 only as far as its ions' full charges lead. Unpaired electrons are tried where one of those states has a level for them. A listed state needn't be the defect's stable one anywhere in the gap, and at a high charge may include carriers that the host traps beside it. The supercell has 54 atoms, and its images lie 12.9 Å apart. There, at one mean-value k-point, away from Γ, VASP relaxed 43 defect structures with PBEsol, and then, with r²SCAN+rVV10, each defect's best at each charge that it held. A relaxation stops, often at its first step in the second functional, once it is predicted to gain under 4 meV more in the first or 8 meV in the second, and that gain is counted. One that runs out of steps may have up to 50 meV left. The size correction (after Kumagai and Oba) uses a static permittivity of 16.2. Across a direct gap of only 0.52 eV that permittivity may be too large, and so the correction too small.", "Aligned by the mean electrostatic potential, HSE06's valence-band top lies 0.14 eV below r²SCAN+rVV10's, and its conduction-band bottom 0.23 eV above r²SCAN+rVV10's, whose gap is 0.50 eV with the supercell's settings. These values leave out spin–orbit coupling, which narrows the ground state's gap by 0.22 eV. The chemical potentials are bounded by the crystal's competing phases, calculated in our DFT code with r²SCAN+rVV10 at 0 K. Any lower form of its own formula is ignored.", "With r²SCAN+rVV10, VASP also relaxed the defects that come within 0.2 eV of setting a limit in a larger supercell, of 128 atoms whose images lie 17.3 Å apart, and corrected them likewise. That changed their energies by +0.01 eV for Sb on Ga (2+), +0.06 eV for the Ga vacancy (3−) and +0.02 eV for Ga on Sb (2−). The results include those changes, while the structures and the other defects' energies are the first cell's. The first cell alone gave a p-type limit of −0.85 eV and an n-type limit of −0.10 eV. In our tests, doubling the cell once more moved such defects' pinning levels by 0.03 eV on average, either way, and by 0.16 at most.", "p-type limit: −0.85 eV, counted from the valence-band top into the gap, and so inside the band. Only with the Fermi level there would Sb on Ga (2+) cost nothing. This is in the growth that favours p-type doping most, with chemical potentials, counted from the elements at 0 K, of 0.00 eV for Ga and −0.41 eV for Sb, in equilibrium with elemental Ga.", "In that growth, with the Fermi level at the valence-band top, the formation energies, in the order in which the donors would pin it, are 1.71 eV for Sb on Ga (2+), 3.80 eV for interstitial Sb (3+), 1.32 eV for interstitial Ga (+), 3.81 eV for interstitial Sb (2+, spin 1/2), 1.95 eV for Sb on Ga (+, spin 1/2), 2.57 eV for the Sb vacancy (+) and 3.79 eV for interstitial Sb (+). Where a defect costs more at a greater charge, by these energies it never takes that charge with the Fermi level in the gap. Sb on Ga (2+) has 4 Sb at 2.84 Å, where Ga had 4 Sb at 2.64 Å.", "n-type limit: −0.12 eV, counted from the conduction-band bottom into the gap, and so inside the band. Only with the Fermi level there would the Ga vacancy (3−) and Ga on Sb (2−) cost nothing. By HSE06's edges that is too near the edge to tell whether n-type doping is hindered. This is in the growth that favours n-type doping most, with chemical potentials, counted from the elements at 0 K, of −0.28 eV for Ga and −0.13 eV for Sb.", "In that growth, with the Fermi level at the conduction-band bottom, the formation energies, in the order in which the acceptors would pin it, are 0.36 eV for the Ga vacancy (3−), 0.24 eV for Ga on Sb (2−), 1.96 eV for the Sb vacancy (4−, spin 1/2), 2.07 eV for the Sb vacancy (3−), 0.77 eV for Ga on Sb (−, spin 1/2), 2.32 eV for the Sb vacancy (2−, spin 1/2), 4.02 eV for interstitial Sb (3−), 3.73 eV for interstitial Sb (2−, spin 1/2), 2.15 eV for the Sb vacancy (−) and 3.43 eV for interstitial Sb (−). Where a defect costs more at a greater charge, by these energies it never takes that charge with the Fermi level in the gap. Around the Ga vacancy (3−), its 4 nearest Sb (at first 2.64 Å away) move by 0.2 to 0.5 Å inwards.", "The Sb vacancy (3+), the Sb vacancy (2+), interstitial Ga (3+) and interstitial Ga (2+) are left out, since each doesn't hold that charge here, and takes electrons from the valence band or from distant atoms. Whether a defect holds a charge was tested only in PBEsol or r²SCAN, so a state that is left out might be held with the Fermi level between r²SCAN's band edge and HSE06's. The p-type limit lies beyond r²SCAN's own band edge, so such a state could pin the Fermi level sooner. A hole or an electron in a wide orbital that is made of a band's own states is taken to move with that band's edge from r²SCAN to HSE06. The formation energies above include that change, which is 0.29 eV for the Sb vacancy (3−), 0.29 eV for the Sb vacancy (2−, spin 1/2) and 0.14 eV for Ga on Sb (−, spin 1/2). Far inside a band, a charge state that wasn't calculated can form first. So may one that the defect doesn't hold at the band's edge. Such a limit can therefore be too hopeful, by up to about 1 eV."]}, "run_times": {"this_property": ["Our DFT code, r²SCAN single point, 2 runs (2 atoms): 3 s (6×6×6 k-mesh) and 4 s (9×9×9 k-mesh) on 4 vCPUs (AMD EPYC).", "Our DFT code, r²SCAN single point with band energies, 3 runs (2 atoms, 7×7×7 k-mesh): from 3 s (bands at 9 k-points) to 5 s (bands at 83 k-points) on 4 vCPUs (AMD EPYC), summing to 12 s.", "Our DFT code, HSE06 single point with band energies (2 atoms, 7×7×7 k-mesh, bands at 3 k-points): 19 s on 16 vCPUs (AMD EPYC).", "Our DFT code, r²SCAN DFPT Γ-point phonons, permittivity and Born charges with their ground state (2 atoms, 9×9×9 k-mesh, 9×9×9 k-mesh for the density and further k-points of its own for the field's response): 13 s on 4 vCPUs (AMD EPYC).", "pydefect, finite-size charge corrections, 64 runs: 2 to 3 s each on 4 vCPUs, summing to 2.3 min.", "Its runs, timed or not, include those on the perfect crystal, and any on an element, but not those behind its hull of competing phases."]}}